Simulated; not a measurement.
{"formula": "ZnS", "space_group": "P6_3mc", "property": "point defect", "of": {"defect": "P on S's site", "site": ["S", "2a", 0, 0, 0.1871]}, "method": {"name": "r²SCAN supercell at one k-point, searched from several starting structures in PBEsol, corrected for its size, and set against HSE06's band edges, with the energies of the states that are stable or nearly so from a larger supercell of 112 atoms", "program": "VASP 6.6.1, with our DFT code for the band edges and the permittivity, and pydefect 0.10.1 for the correction", "known_error": "Twenty-four acceptors' levels were 0.26 eV from measured ones on average, and mostly too deep, and localised holes were up to 0.8 eV too deep; formation energies were 0.5 eV off for Schottky and Frenkel pairs, nearly all in halides, and a like calculation of neutral oxygen vacancies was 0.8 eV off; those tests had no larger supercell, with which 21 acceptors' error fell from 0.22 to 0.16 eV."}, "notes": ["The remaining notes are on the crystal's structure and ground state.", "The gap in r²SCAN is typically 20 to 30% too narrow, by our tests."], "caution": "Some of these results are doubtful; see the notes after them.", "values": {"host_band_gap_eV": 3.4, "stable_charges": [2, 1, 0, -1], "transition_levels": [{"charges": "+2/+1", "above_valence_band_eV": 0.11, "below_conduction_band_eV": 3.29}, {"charges": "+1/0", "above_valence_band_eV": null, "below_conduction_band_eV": null}, {"charges": "0/-1", "above_valence_band_eV": 0.96, "below_conduction_band_eV": 2.44, "kind": "hole localised at the defect"}], "formation_energy_with_fermi_level_at_valence_band_top_eV": {"+3": 1.42, "+2": 0.99, "+1": 1.1, "0": 1.34, "-1": 2.31}, "formation_energy_with_fermi_level_in_mid_gap_eV": 0.61, "growth_for_these_energies": {"favours_the_defect": "most", "chemical_potentials_from_elements_at_0_K_eV": {"P": -0.4, "S": -1.77}, "in_equilibrium_with": ["solid ZnP₂ from the Materials Project", "solid Zn₃P₂ from the Materials Project"]}, "unpaired_electrons": {"+2": 1, "+1": 0, "0": 1, "-1": 0}}, "measured": ["Measured on ZnS (phase not stated): defect level above the valence band 550 meV, or 0.55 eV (for P, acceptor).", "Measured on ZnS (phase not stated): defect level above the valence band 550 meV (for P, acceptor)."], "structure": {"cell": {"a": 3.809, "c": 12.466}, "sites": [["Zn", "2a", 0, 0, 0], ["Zn", "2b", "1/3", "2/3", 0.2499], ["S", "2a", 0, 0, 0.1871], ["S", "2b", "1/3", "2/3", 0.4375]], "relaxed_in": "r²SCAN", "starting_structure": "a measured one from the Crystallography Open Database"}, "ground_state": {"method": "r²SCAN", "program": "our DFT code", "energy_above_hull_meV_per_atom": 0, "magnetic_order": "none"}, "notes_on_the_results": {"notes": ["Charges from +3 to −1 were calculated, in a supercell of 56 atoms whose images lie 10.1 Å apart. There, at one mean-value k-point, away from Γ, VASP relaxed 45 defect structures with PBEsol, and then, with r²SCAN, the best at each charge that the defect held. A relaxation stops, often at its first step in the second functional, once it is predicted to gain under 4 meV more in the first or 8 meV in the second, and that gain is counted. One that runs out of steps may have up to 50 meV left. The size correction (after Kumagai and Oba) uses a static permittivity of 8.4 to 8.6 by axis. Each of two sites of S had its own search through the charges. The numbers here are for the site S1, on which the defect costs least in r²SCAN, to within 0.05 eV, at a charge of 0.", "Aligned by the mean electrostatic potential, HSE06's valence-band top lies 0.46 eV below r²SCAN's, and its conduction-band bottom 0.20 eV above r²SCAN's, whose gap is 2.74 eV with the supercell's settings. Unless it is said below, a deep level stays put while those edges move, so its depth changes by that edge's shift.", "With r²SCAN, VASP also relaxed the states that are stable or nearly so in a larger supercell, of 112 atoms whose images lie 13.2 Å apart, and corrected them likewise. That changed their energies by +0.10 eV at +2, +0.08 eV at +1, +0.06 eV at 0, +0.12 eV at 0 with the hole trapped and +0.01 eV at −1. The results include those changes, while the structures, the relaxation that follows a capture and any other state's energy are the first cell's. Counting from the valence-band top, the first cell alone gave (+2/+1) at 0.13 eV; (+1/0) unsettled at 0.21 eV; (0/−1) at 1.07 eV. A still larger cell might move (0/−1) by up to as much again, either way.", "The level (+1/0) isn't settled, since if the localised hole comes out too deep, it comes out too near the valence band. The crossing (+1/−1) doesn't depend on that, and lies 0.60 eV above the valence-band top. At the level (0/−1) the hole is localised on and around one P (one with 4 Zn neighbours). Its energy is taken from the orbital that it empties, in the distorted cell with that orbital filled, since r²SCAN would spread it out, and moves with the valence-band top from r²SCAN to HSE06.", "At a charge of −1, it has 4 Zn at 2.26 Å, where S had 4 Zn at 2.33 Å. At a charge of +1, it has 1 S at 2.24 Å and 3 Zn at 2.28 to 2.33 Å, where S had 4 Zn at 2.33 Å (of which 1 Zn is now 3.43 Å away), and lies 0.8 Å off the site, and one S atom has moved 0.9 Å towards the defect's site. At a charge of +2, with one unpaired electron and 45% of the atoms' spin on one P, it has 1 S at 2.15 Å and 3 Zn at 2.36 to 2.50 Å, where S had 4 Zn at 2.33 Å (of which 1 Zn is now 3.71 Å away), and lies 0.9 Å off the site, and one S atom has moved 0.9 Å towards the defect's site. At a charge of 0 the defect has the localised hole. 31% of its orbital is on one P, with 20% in all on two Zn and 15% in all on two S nearby. The P's 4 bonds to Zn, of 2.26 Å, lengthen by between 0.03 and 0.14 Å.", "The following capture's numbers are only for information, and aren't settled, since the carrier is loosely trapped, and in GaN such a one's emission came out 0.8 eV too low. At a charge of 0 the defect can capture an electron from the conduction-band bottom, which frees 2.44 eV. The atoms then move, by 2.2 amu^½ Å in mass-weighted distance, and give 0.39 eV to phonons, so the emission peaks at 2.05 eV. Of that relaxation, 0.14 eV is the correction for the cell's size, mostly for the ions' polarisation beyond it. The motion and its forces are only those within the cell. By the forces that set off that motion, the phonons' mean energy is 32 meV, and so the Huang–Rhys factor is 12. That makes the band 0.26 eV wide at half its height in the cold, and 0.36 eV at 300 K. The two states' parabolas cross 2.7 eV up, which is the classical barrier to capture without light. Any error in HSE06's gap passes into these energies.", "That near the valence-band top, and at so high a charge, (+2/+1) may not lie in the gap at all, given the error of the correction for the cell's size.", "The levels on the other site are only for information, and are from r²SCAN's energies in the first supercell, counted from HSE06's valence-band top. On S2 it costs 0.02 eV more in mid-gap, and has (+3/+1) at 0.08 eV; (+1/0) unsettled at 0.18 eV; (0/−1) at 1.09 eV, though not all of that is settled.", "These numbers aren't settled, and are only for information. Counted from the valence-band top, the runs put the level (+1/0) at 0.24 eV.", "With the Fermi level less than 1.10 eV below the conduction-band bottom its energy is below zero, so it would form until it had pushed the Fermi level back.", "At a charge of +3, where it isn't stable, the last carriers may be the band's own, which only so small a cell holds near the defect. The level (+2/+1) lies inside r²SCAN's own valence band, and would leave the gap if it moved with that edge to HSE06's. In GaN, two holes that spread as far over their neighbours as this one still came out about 0.2 eV too deep in the larger supercell. The charge +1 is stable by only 0.07 eV, which is within this method's error, so it may not be stable at all. Only the nearest neighbours are listed, so longer bonds may be left out. An element's sites are numbered in the order in which the structure lists them. HSE06 often makes so wide a gap too narrow, by a few tenths of an eV or, in the widest, by over 2 eV, so levels may lie further from one edge or both than is given, and one just inside the true gap may be missed. The edges' error also passes into the formation energies of charged states, and of those with a shallow or localised carrier.", "Another form of this crystal is 1 meV per atom lower, so this one may be unstable to a distortion that this supercell can't hold."]}, "run_times": {"this_property": ["Our DFT code, r²SCAN single point (8 atoms, 72 k-points): 7 s on 4 vCPUs (AMD EPYC).", "Our DFT code, HSE06 single point (8 atoms, 72 k-points): 16 s on 16 vCPUs (AMD EPYC).", "Our DFT code, r²SCAN single point with band energies (8 atoms, 192 k-points, bands at 4 k-points): 6 s on 4 vCPUs (AMD EPYC).", "Our DFT code, r²SCAN DFPT Γ-point phonons, permittivity and Born charges with their ground state (8 atoms, 147 k-points, further k-points of its own for the field's response): 23 s on 16 vCPUs (AMD EPYC).", "pydefect, finite-size charge corrections, 61 runs: 2 to 3 s each on 4 vCPUs, summing to 2.5 min.", "Its runs, timed or not, include those on the perfect crystal, and any on an element, but not those behind its hull of competing phases."]}}